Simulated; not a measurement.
{"material": "amorphous SiO₂/largely crystalline HfO₂ with an oxide layer of 50% Sc and 50% Sr", "family": "dipole layers between amorphous silica and largely crystalline hafnia", "design": {"dopant": "Sr", "codopant": "Sc", "share": 50}, "added_cations_1e14_per_cm2": {"Sc": 3.63, "Sr": 3.63}, "method": "Learned potentials made this structure. NEP89 quenched the two films, and PET-MAD relaxed them, and then, with every mass set to 25 u, melted the middle of the stack at 5000 K, held it at 3200 K for 4.5 ps, cooled it to 1400 K in 9 ps and then to 100 K, and relaxed it. r²SCAN at 500 eV (PAW, Γ point, dipole correction) then relaxed it for up to 12 steps, towards 0.12 eV/Å. Atoms tagged 0 stayed where the potentials put them, and those tagged 2 moved as one body. The undoped stacks' and crystalline oxides' values were calculated beforehand in the DFT code, with the same PAW files. A threshold shift is the vacuum step of a blank, which is the same stack with a layer of HfO₂, less this stack's.", "check_against_measurements": "This method missed its check: for six elements, differences between mean shifts were 0.32 V off, where 0.25 was allowed and predicting no change gives 0.44. That supports a large change's direction, and not its size. The other quantities are unchecked. Measured with Sc alone, in other stacks: −0.05 V for a whole film of its oxide, with fixed charge taken out (Adachi et al., ECS Transactions 11(4), 157, 2007). Measured with Sr alone, in other stacks: the most negative of five caps of unknown dose (Kirsch et al., Applied Physics Letters, 2008), whose shifts were 0.25 to 0.6 V in size (Sivasubramani et al., VLSI Symposium 2007).", "limits": "There is no silicon channel, gate metal or fixed charge, and the layer was put at the interface by hand. The potentials have no explicit long-range electrostatics. PET-MAD's energies favour large dipoles more than r²SCAN's do, so it probably exaggerates differences between layers. The slab's free faces can set its gap. The melt's height is fixed by an assumed volume for each oxide, which the added thickness mostly repeats.", "note": "This is one small glass. Its step scatters from glass to glass by 0.6 to 1.2 V, depending on the layer, so only the mean of many is a prediction. A state's shares are as the DFT code divides it among the atoms, and another division would give other shares.", "zero_of_the_shifts": "The blank only adds HfO₂ to HfO₂, which should shift nothing, yet its vacuum step lies 0.26 ± 0.05 V from that of the stack with no layer, for an unknown cause. So the zero of these shifts is unsure by about that much, and those from the blank were mostly more negative than the measured ones.", "threshold_shift_of_all_cells_V": {"mean": -0.715, "standard_error": 0.079, "cells": 128, "mean_from_the_stack_with_no_layer": -0.45}, "r2SCAN": {"vacuum_step_hafnia_less_silica_eV": -0.348, "slab_gap_eV": 4.15, "highest_filled_state_shares": {"Si": 0.0, "O": 0.95, "Hf": 0.04, "Sr": 0.0, "Sc": 0.0}, "lowest_empty_state_shares": {"Si": 0.07, "O": 0.54, "Hf": 0.18, "Sr": 0.14, "Sc": 0.07}, "threshold_shift_V": -0.613, "largest_force_left_eV_per_angstrom": 0.965, "dopants": {"Sc": {"effective_coordination_number": 4.4, "oxygen_bond_angstrom": 2.044, "share_of_its_oxygens_on_Si": 0.53, "share_of_its_oxygens_on_Hf": 0.33}, "Sr": {"effective_coordination_number": 5.66, "oxygen_bond_angstrom": 2.519, "share_of_its_oxygens_on_Si": 0.45, "share_of_its_oxygens_on_Hf": 0.59}}, "Si_O_Si_bridges": 43, "oxygens_on_one_Si": 10, "O_O_bonds": 0}, "structure_from_the_learned_potentials": {"cell_angstrom": [10.5, 10.5, 28.0], "elements": "Si O Si O O Si Si O Si O O O O Si O Si O O O O Si O Si O O Si Si Si O O O O Si O O Si O O O Si O O O Si O Si O O O O O O O Si Si O O O O O O O Si Si Si O Si O O Si O O Hf Hf Hf Hf Hf O O O Hf Hf O Hf Hf O O O O O O Hf O O O O O O Hf Hf O Hf O O O O O O Hf O O O Hf O Hf O Hf Hf O O O O O Hf O Hf O O O O O Hf Hf O Hf Hf O O O O O O O O Sr Sc O Sr O O O Sr O O Sc O Sr Sc O O Sc O", "tags": "111100101001000000000101111000010101001010100010101100110001111111110011222122222111221121121212111112121112121222121121221212121221122121112122111111111111111111", "positions_angstrom": [[7.278, 4.839, 8.834], [5.701, 2.093, 11.463], [0.37, 10.164, 11.897], [3.112, 1.598, 12.004], [0.617, 8.298, 5.504], [5.634, 7.336, 8.184], [5.584, 3.779, 11.19], [6.863, 6.361, 8.634], [2.698, 0.858, 13.443], [8.092, 10.269, 7.58], [0.619, 5.64, 5.639], [4.919, 7.975, 9.5], [3.835, 1.949, 5.013], [0.667, 4.243, 6.469], [4.625, 6.351, 7.358], [8.202, 0.136, 5.985], [4.425, 3.103, 7.255], [7.179, 9.641, 5.173], [0.771, 4.534, 8.068], [8.822, 2.155, 8.214], [4.677, 1.736, 8.093], [6.22, 4.011, 9.715], [8.435, 2.931, 6.847], [2.742, 9.519, 9.36], [6.246, 4.514, 12.411], [2.572, 4.776, 11.074], [4.312, 1.284, 11.001], [1.352, 7.004, 6.099], [7.817, 1.752, 5.862], [5.42, 7.312, 5.012], [9.778, 3.491, 6.147], [0.476, 9.618, 10.356], [3.579, 0.453, 5.656], [8.355, 7.843, 10.43], [2.006, 3.444, 6.037], [3.864, 8.886, 10.335], [9.753, 10.49, 5.505], [1.272, 7.04, 7.733], [3.482, 8.097, 11.718], [5.799, 8.831, 5.578], [4.684, 10.188, 10.964], [2.869, 7.014, 5.551], [1.956, 1.775, 14.487], [7.788, 0.97, 8.628], [6.238, 1.427, 8.417], [0.658, 9.84, 6.001], [8.644, 5.111, 9.655], [2.009, 0.063, 5.446], [0.134, 6.51, 10.021], [0.725, 9.852, 7.61], [8.222, 0.232, 10.081], [7.281, 9.833, 12.174], [3.978, 0.544, 7.234], [3.627, 3.347, 5.859], [3.084, 7.095, 13.044], [1.074, 1.352, 9.329], [5.976, 8.555, 7.171], [4.214, 4.76, 5.26], [7.401, 4.099, 7.37], [1.288, 3.823, 11.092], [4.542, 6.949, 13.811], [3.951, 1.788, 9.52], [9.132, 6.355, 10.634], [1.15, 5.931, 8.899], [8.393, 9.284, 11.162], [3.832, 2.511, 17.226], [1.283, 10.284, 9.092], [9.023, 5.955, 12.188], [4.566, 9.791, 5.095], [4.319, 6.324, 5.755], [10.159, 1.131, 11.997], [2.533, 5.674, 9.694], [6.891, 4.465, 21.456], [9.479, 2.712, 22.555], [4.228, 9.714, 22.548], [2.735, 4.359, 17.248], [9.481, 9.712, 22.552], [8.332, 0.966, 22.98], [5.482, 6.213, 20.972], [2.76, 6.214, 21.167], [1.645, 4.465, 21.459], [5.4, 6.194, 18.818], [4.09, 4.541, 18.707], [7.891, 0.986, 17.722], [9.478, 6.211, 22.554], [5.522, 4.468, 22.931], [4.141, 7.969, 19.171], [1.308, 2.758, 17.239], [0.272, 7.967, 22.921], [3.874, 9.732, 17.292], [4.134, 0.946, 19.153], [1.645, 7.966, 21.451], [6.696, 7.962, 19.277], [8.33, 4.465, 22.983], [1.677, 10.164, 12.831], [0.271, 4.46, 22.929], [9.453, 7.874, 18.885], [9.117, 9.829, 17.239], [0.012, 9.758, 18.801], [5.269, 9.71, 18.849], [1.395, 0.986, 19.272], [6.894, 7.96, 21.453], [9.417, 4.586, 14.811], [2.758, 2.717, 21.171], [7.802, 2.237, 13.879], [1.307, 4.432, 19.315], [8.95, 6.859, 16.251], [0.233, 2.707, 20.973], [10.418, 2.856, 18.706], [8.012, 6.211, 21.161], [6.52, 4.446, 19.328], [5.479, 2.723, 20.972], [6.895, 0.965, 21.453], [2.758, 9.716, 21.16], [7.95, 8.083, 17.574], [5.521, 0.966, 22.92], [2.691, 0.908, 17.724], [2.76, 8.022, 17.702], [8.332, 7.958, 22.98], [9.436, 4.771, 18.279], [8.007, 2.717, 21.166], [3.081, 7.969, 22.978], [6.744, 4.694, 15.128], [4.228, 2.716, 22.557], [1.443, 7.989, 19.308], [1.642, 0.965, 21.453], [6.667, 0.948, 19.346], [3.081, 0.963, 22.979], [1.563, 6.215, 17.324], [0.23, 9.716, 20.967], [5.522, 7.965, 22.924], [8.29, 4.919, 16.448], [5.296, 2.749, 18.796], [3.081, 4.468, 22.988], [4.23, 6.216, 22.557], [0.238, 6.196, 18.864], [5.481, 9.711, 20.964], [6.721, 6.304, 17.235], [6.641, 9.718, 17.306], [6.44, 2.35, 17.197], [0.237, 6.21, 20.974], [3.714, 4.499, 15.531], [0.272, 0.96, 22.927], [8.004, 9.712, 21.171], [10.261, 2.276, 14.954], [8.062, 4.268, 13.195], [9.399, 1.056, 19.099], [10.304, 6.902, 14.141], [8.667, 3.12, 11.465], [1.4, 9.703, 17.347], [9.658, 9.123, 12.297], [5.372, 9.156, 13.305], [9.057, 2.588, 17.064], [4.16, 6.64, 17.061], [10.464, 2.581, 10.503], [4.125, 0.4, 14.049], [5.253, 2.526, 15.053], [5.09, 5.874, 15.429], [4.01, 4.047, 11.078], [2.0, 7.645, 14.042], [7.921, 1.461, 12.144], [2.529, 5.725, 12.378]]}, "structure_after_r2SCAN": {"cell_angstrom": [10.5, 10.5, 28.0], "elements": "Si O Si O O Si Si O Si O O O O Si O Si O O O O Si O Si O O Si Si Si O O O O Si O O Si O O O Si O O O Si O Si O O O O O O O Si Si O O O O O O O Si Si Si O Si O O Si O O Hf Hf Hf Hf Hf O O O Hf Hf O Hf Hf O O O O O O Hf O O O O O O Hf Hf O Hf O O O O O O Hf O O O Hf O Hf O Hf Hf O O O O O Hf O Hf O O O O O Hf Hf O Hf Hf O O O O O O O O Sr Sc O Sr O O O Sr O O Sc O Sr Sc O O Sc O", "tags": "111100101001000000000101111000010101001010100010101100110001111111110011222122222111221121121212111112121112121222121121221212121221122121112122111111111111111111", "positions_angstrom": [[7.254, 4.839, 8.83], [5.622, 2.152, 11.494], [0.366, 10.092, 11.771], [3.006, 1.401, 11.878], [0.617, 8.298, 5.504], [5.634, 7.336, 8.184], [5.539, 3.832, 11.181], [6.863, 6.361, 8.634], [2.886, 0.408, 13.22], [8.092, 10.269, 7.58], [0.619, 5.64, 5.639], [4.923, 7.94, 9.482], [3.835, 1.949, 5.013], [0.667, 4.243, 6.469], [4.625, 6.351, 7.358], [8.202, 0.136, 5.985], [4.425, 3.103, 7.255], [7.179, 9.641, 5.173], [0.771, 4.534, 8.068], [8.822, 2.155, 8.214], [4.677, 1.736, 8.093], [6.16, 4.034, 9.699], [8.435, 2.931, 6.847], [2.796, 9.567, 9.213], [6.291, 4.524, 12.378], [2.541, 4.886, 11.173], [4.312, 1.263, 10.934], [1.352, 7.004, 6.099], [7.817, 1.752, 5.862], [5.42, 7.312, 5.012], [9.778, 3.491, 6.147], [0.527, 9.578, 10.251], [3.579, 0.453, 5.656], [8.29, 7.799, 10.38], [2.006, 3.444, 6.037], [3.922, 8.972, 10.213], [9.753, 10.49, 5.505], [1.272, 7.04, 7.733], [3.343, 8.26, 11.529], [5.799, 8.831, 5.578], [4.814, 10.264, 10.637], [2.869, 7.014, 5.551], [2.387, 1.161, 14.535], [7.788, 0.97, 8.628], [6.238, 1.427, 8.417], [0.658, 9.84, 6.001], [8.62, 5.092, 9.648], [2.009, 0.063, 5.446], [0.105, 6.52, 9.981], [0.725, 9.852, 7.61], [8.188, 0.171, 10.05], [7.178, 9.785, 12.148], [3.978, 0.544, 7.234], [3.627, 3.347, 5.859], [3.412, 7.311, 12.869], [1.117, 1.374, 9.274], [5.976, 8.555, 7.171], [4.214, 4.76, 5.26], [7.401, 4.099, 7.37], [1.271, 3.911, 11.349], [4.972, 7.052, 13.196], [3.946, 1.925, 9.505], [9.112, 6.356, 10.599], [1.138, 5.936, 8.895], [8.273, 9.224, 11.135], [4.102, 2.507, 16.379], [1.336, 10.301, 9.04], [9.088, 5.943, 12.142], [4.566, 9.791, 5.095], [4.319, 6.324, 5.755], [10.321, 1.128, 11.883], [2.488, 5.65, 9.728], [7.317, 4.402, 20.444], [9.904, 2.649, 21.543], [4.654, 9.651, 21.536], [3.064, 4.349, 16.446], [9.907, 9.649, 21.54], [8.758, 0.902, 21.968], [5.908, 6.15, 19.96], [3.186, 6.151, 20.155], [2.07, 4.402, 20.447], [5.673, 6.173, 17.795], [4.517, 4.451, 17.888], [8.232, 0.872, 16.783], [9.904, 6.148, 21.542], [5.948, 4.405, 21.919], [4.482, 7.904, 18.007], [1.549, 2.821, 16.298], [0.698, 7.904, 21.909], [4.224, 9.648, 16.164], [4.472, 0.818, 18.102], [2.071, 7.902, 20.439], [7.029, 7.914, 18.348], [8.756, 4.402, 21.971], [1.625, 9.922, 12.762], [0.697, 4.397, 21.917], [9.77, 7.94, 18.221], [9.441, 9.675, 16.281], [0.382, 9.679, 17.864], [5.556, 9.635, 17.85], [1.769, 0.929, 18.246], [7.32, 7.897, 20.441], [9.643, 4.416, 14.438], [3.184, 2.654, 20.159], [8.001, 2.03, 13.688], [1.786, 4.445, 18.306], [9.552, 6.384, 16.224], [0.659, 2.644, 19.961], [10.826, 2.735, 17.872], [8.438, 6.148, 20.149], [7.051, 4.431, 18.037], [5.905, 2.66, 19.96], [7.321, 0.902, 20.441], [3.183, 9.653, 20.148], [8.327, 7.995, 16.823], [5.947, 0.903, 21.908], [2.961, 0.824, 16.6], [3.002, 7.932, 16.484], [8.758, 7.895, 21.968], [9.772, 4.502, 17.897], [8.433, 2.654, 20.154], [3.507, 7.906, 21.966], [7.022, 4.389, 14.766], [4.654, 2.653, 21.545], [1.815, 7.847, 18.223], [2.068, 0.902, 20.441], [7.034, 0.822, 18.378], [3.507, 0.9, 21.967], [1.74, 6.083, 16.233], [0.656, 9.653, 19.955], [5.948, 7.902, 21.912], [8.459, 4.546, 16.206], [5.582, 2.614, 17.838], [3.507, 4.405, 21.976], [4.656, 6.152, 21.545], [0.445, 6.162, 17.829], [5.906, 9.648, 19.952], [6.922, 6.561, 16.145], [6.955, 9.608, 16.306], [6.7, 2.129, 16.279], [0.663, 6.147, 19.962], [3.929, 4.33, 14.561], [0.698, 0.897, 21.915], [8.43, 9.649, 20.159], [10.686, 2.245, 14.328], [8.249, 4.18, 13.013], [9.755, 0.905, 18.153], [10.872, 6.5, 14.018], [8.727, 3.013, 11.258], [1.696, 9.598, 16.363], [9.588, 9.161, 12.17], [5.992, 9.071, 14.156], [9.299, 2.579, 16.348], [4.336, 6.296, 16.16], [10.578, 2.619, 10.453], [4.418, 0.04, 13.423], [5.413, 2.37, 14.278], [5.415, 5.575, 14.516], [3.976, 4.152, 11.204], [2.657, 7.77, 14.198], [7.934, 1.361, 11.967], [2.535, 5.984, 12.392]]}, "run_times": ["melt and quench of 2 cells with the learned potential PET-MAD, 64 runs (162 atoms): 1,805 to 4,701 s each on 4 vCPUs (AMD EPYC, Intel Xeon).", "r²SCAN relaxation, 128 runs (162 atoms): 118 to 1,779 s each on 16 vCPUs (AMD EPYC, Intel Xeon).", "HSE06 single point, 4 runs (162 atoms): 430 to 992 s each on 16 vCPUs (AMD EPYC, Intel Xeon)."]}